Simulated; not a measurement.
{"formula": "C15H18O7", "space_group": "P2_1", "property": "effective masses", "method": {"name": "r²SCAN+rVV10 without spin–orbit coupling or phonons, as the bare bands' conductivity masses, averaged over each edge's carriers at 300 K", "program": "The DFT code and BoltzTraP2 26.3.1"}, "notes": ["A carrier's mass is the harmonic mean over directions.", "The distance to the next band is the least at one k-point, among the states within 0.1 eV of the edge.", "A density-of-states mass gives the effective density of states at 300 K, and can lie under the conductivity mass where a band isn't parabolic.", "Values are capped at 50 mₑ. A heavier mass is only rough, and the interpolation's noise can make it far too light.", "Coordinates of k are in the reciprocal axes of the conventional cell.", "The remaining notes are on the crystal's structure and ground state.", "In a crystal of molecules, the gap in r²SCAN+rVV10 was typically 35 to 45% narrower than by G₀W₀ in our tests."], "structure": {"cell": {"a": 9.707, "b": 7.444, "c": 10.31, "beta": 107.59}, "sites": [["C", "2a", 0.0032, 0, 0.1703], ["C", "2a", 0.0358, 0.6533, 0.3441], ["C", "2a", 0.0793, 0.1446, 0.1582], ["C", "2a", 0.0817, 0.8293, 0.1598], ["C", "2a", 0.1443, 0.1848, 0.5473], ["C", "2a", 0.1529, 0.7493, 0.3037], ["C", "2a", 0.1944, 0.8924, 0.0924], ["C", "2a", 0.2191, 0.0928, 0.132], ["C", "2a", 0.2769, 0.6241, 0.3023], ["C", "2a", 0.2977, 0.7316, 0.7325], ["C", "2a", 0.3253, 0.7717, 0.1191], ["C", "2a", 0.3503, 0.1408, 0.2464], ["C", "2a", 0.3637, 0.2871, 0.0572], ["C", "2a", 0.4259, 0.8401, 0.7207], ["C", "2a", 0.4344, 0.2532, 0.203], ["H", "2a", 0.0116, 0.7262, 0.0986], ["H", "2a", 0.0533, 0.2829, 0.1738], ["H", "2a", 0.0985, 0.5016, 0.8065], ["H", "2a", 0.1198, 0.0513, 0.5035], ["H", "2a", 0.1414, 0.8949, -0.0176], ["H", "2a", 0.1665, 0.2787, 0.4754], ["H", "2a", 0.1979, 0.8569, 0.3762], ["H", "2a", 0.1967, 0.8002, 0.6809], ["H", "2a", 0.2352, 0.178, 0.6405], ["H", "2a", 0.2363, 0.5095, 0.2342], ["H", "2a", 0.2987, 0.5978, 0.689], ["H", "2a", 0.3055, 0.7147, 0.8396], ["H", "2a", 0.2955, 0.6502, 0.0566], ["H", "2a", 0.3677, 0.0911, 0.3488], ["H", "2a", 0.3779, 0.6606, 0.4922], ["H", "2a", 0.4141, 0.8365, 0.0931], ["H", "2a", 0.4236, 0.9746, 0.7636], ["H", "2a", 0.4987, 0.9251, 0.5722], ["O", "2a", 0.0086, 0.0048, 0.6957], ["O", "2a", 0.0195, 0.2567, 0.5782], ["O", "2a", 0.2388, 0.1916, 0.0172], ["O", "2a", 0.3474, 0.5553, 0.4311], ["O", "2a", 0.3805, 0.7204, 0.2587], ["O", "2a", 0.4002, 0.385, 0.9798], ["O", "2a", 0.4148, 0.856, 0.5795]], "relaxed_in": "r²SCAN+rVV10", "starting_structure": "a measured one from the Crystallography Open Database"}, "values": {"electron_mass_mₑ": 25, "electron_masses_by_direction_mₑ": {"along b": 9.1, "at 8° from a": "over 50", "at 8° from the normal to the ab plane": "over 50"}, "electron_density_of_states_mass_mₑ": 13, "effective_density_of_conduction_states_at_300_K_per_cm3": 1.2e+21, "conduction_bottom_at": "Γ", "distance_to_the_next_conduction_band_eV": 0.0, "hole_mass_mₑ": 49, "hole_masses_by_direction_mₑ": {"along b": 26, "at 7° from the normal to the bc plane": "over 50", "at 7° from c": "over 50"}, "hole_density_of_states_mass_mₑ": 22, "effective_density_of_valence_states_at_300_K_per_cm3": 2.6e+21, "valence_top_at": "zone-boundary point k = (0.5, 0, 0)", "distance_to_the_next_valence_band_eV": 0.0}, "ground_state": {"method": "r²SCAN+rVV10", "program": "dft", "energy_above_hull_meV_per_atom": 223, "magnetic_order": "none"}, "notes_on_the_results": {"notes": ["The conduction band comes within 0.02 eV of its bottom at the zone-boundary point k = (0.5, 0, 0) too.", "Electrons, whose edge lies at Γ: 9.09 mₑ along b, 140 at 8° from a and 1100 at 8° from the normal to the ab plane, with a harmonic mean of 25.4. Their band comes within 0.02 eV of that edge at the zone-boundary point k = (0.5, 0, 0), where the gap counts as direct. Their density-of-states mass, with all bands and valleys, is 12.9 mₑ. At the edge's own wavevector, the next band lies 0.08 eV higher. Among the states within 0.1 eV of the edge, that vertical distance falls to zero.", "Holes, whose edge lies at the zone-boundary point k = (0.5, 0, 0): 26.0 mₑ along b, 66 at 7° from the normal to the bc plane and 140 at 7° from c, with a harmonic mean of 49.2. Their density-of-states mass, with all bands and valleys, is 22.3 mₑ. At the edge's own wavevector, the next band lies 0.05 eV lower. Among the states within 0.1 eV of the edge, that vertical distance falls to zero.", "The remaining notes are on the crystal's structure and ground state.", "Its volume ends 5% smaller than in the measured structure from which it began. The calculation leaves out thermal and zero-point expansion."], "on_the_method": {"known_error": "We have no test on crystals of molecules or on bands as narrow as its electrons' and holes', whose masses depend strongly on the functional, and whose real carriers often hop as small polarons."}}, "run_times": {"this_property": ["r²SCAN+rVV10 single point with band energies, 5 runs (80 atoms, 18 k-points): from 17 s (bands at 1 k-point) to 4.5 min (bands at 320 k-points) on 16 vCPUs, summing to 7.5 min.", "BoltzTraP2, band interpolation and Boltzmann transport (80 atoms, 8 bands, 111 irreducible k-points): 5 s on 4 vCPUs (Intel Xeon).", "Together these used 2.0 vCPU-hours."]}}